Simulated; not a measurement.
{"formula": "V2ICl5", "space_group": "P1", "property": "relaxed structure and formation energy", "method": {"name": "r²SCAN+U+rVV10 (U = 1 eV on V)", "program": "dft", "known_error": "On oxides and halides with a U in our tests, it missed measured formation enthalpies by 0.03 eV per atom and volumes by 2% on average. Its competing phases and elements may have used any of our builds. Put on one zero, their energies agreed within 0.13 meV per atom in nine of ten, but about one magnetic run in fifty ended in another state."}, "notes": ["DFT took every step of the relaxation. No distortion of lower symmetry was looked for, except any that an order of spins or orbitals brings, so the crystal may be unstable against one.", "The values with spin–orbit coupling rest on a further run, with no atom moved and the spins started along c. All the others leave it out.", "The hull is built from a list of measured and predicted phases of these elements, in the same method. Most of those were relaxed by a learned potential and then loosely by DFT, which in a few left the potential's cell as it was.", "The energies of the metals with a U, and of O₂, F₂ and Cl₂, each have a shift that is fitted to measured formation enthalpies.", "A label such as V1 counts that element's sites, in the structure's order.", "The formation energy is relative to V's fitted energy, solid I₂ and Cl₂'s fitted energy.", "Its gap is called direct or indirect in the zone of the magnetic cell, which is twice as large as the crystal's primitive cell and folds its bands.", "In our tests on five chlorides and bromides, the gap in r²SCAN with a U was up to 1.5 eV too narrow.", "With spin–orbit coupling a gap in r²SCAN+U+rVV10 is usually too narrow, so it needn't be nearer the real one than the gap without.", "r²SCAN+U+rVV10 can choose the wrong magnetic order, or give one to a crystal that really has none.", "With a U, an order of the d orbitals can distort a crystal far more than it really does."], "caution": "Some of these results are doubtful; see the notes after them.", "values": {"formation_energy_eV_per_atom": -1.297, "energy_above_hull_meV_per_atom": 60, "band_gap_eV": 1.33, "gap_is_direct": false, "least_direct_gap_eV": 1.35, "density_g_per_cm3": 3.17, "volume_Å3_per_atom": 26.55, "magnetic_order": "antiferromagnetic", "kind_of_order_is_decided_in_this_method": true, "net_moment_μB_per_formula_unit": 0.0, "formation_energy_with_spin_orbit_eV_per_atom": -1.295, "band_gap_with_spin_orbit_eV": 1.22, "dimensions_of_bonding": 1, "is_polar": true, "nearest_neighbours_Å": {"V–Cl": 2.35, "V–I": 2.7}, "neighbours": {"V1 and V2": "5 Cl at 2.35 to 2.45 Å, 1 I at 2.70 to 2.77 Å and 2 V at 2.97 to 3.05 Å [VCl₅I octahedron, angles 84 to 97°]", "I": "2 V at 2.70 and 2.77 Å (68° apart)", "Cl1, Cl2, Cl3, Cl4 and Cl5": "2 V at 2.35 to 2.45 Å (76 to 79° apart)"}, "lowest_mixture_of_other_formulas": [{"formula": "VCl3", "space_group": "P-1", "share_of_atoms": 0.5, "formation_energy_eV_per_atom": -1.498, "structure_is_from": "the Materials Project"}, {"formula": "VCl2", "space_group": "P-3m1", "share_of_atoms": 0.375, "formation_energy_eV_per_atom": -1.623, "structure_is_from": "the Materials Project"}, {"formula": "I2", "share_of_atoms": 0.125}], "energy_above_that_mixture_meV_per_atom": 60}, "structure": {"cell": {"a": 6.017, "b": 6.297, "c": 6.302, "alpha": 63.1, "beta": 86.11, "gamma": 87.14}, "sites": [["V", "1a", 0, 0, 0], ["V", "1a", 0.4933, 0.0005, 0.0005], ["I", "1a", 0.7432, 0.3444, 0.6555], ["Cl", "1a", 0.2211, 0.2865, 0.0218], ["Cl", "1a", 0.2512, 0.7118, 0.2876], ["Cl", "1a", 0.2664, 0.9808, 0.7135], ["Cl", "1a", 0.7257, 0.0143, 0.2856], ["Cl", "1a", 0.7712, 0.7146, 0.9852]], "relaxed_in": "r²SCAN+U+rVV10 (U = 1 eV on V)", "before_relaxation": {"source": "a calculated one from the Open Quantum Materials Database", "space_group": "Amm2", "cell": {"a": 5.975, "b": 11.055, "c": 6.568}, "sites": [["V", "4c", 0.2567, 0, 0], ["I", "2a", 0, 0, 0.3405], ["Cl", "2b", 0.5, 0, 0.7125], ["Cl", "4d", 0, 0.1433, 0.8641], ["Cl", "4e", 0.5, 0.1481, 0.1361]]}}, "notes_on_the_results": {"notes": ["The crystal's relaxation began in space group Amm2 with 8 atoms in the primitive cell, and didn't keep that symmetry.", "Through its 1 I and 5 Cl, each V shares faces with 2 V.", "The strongest bonds, judged by their lengths, form chains, and the shortest contact between those is Cl–Cl at 3.67 Å.", "Another structure of this formula, one from OQMD in space group Amm2, lies 5 meV per atom above the crystal, which counts as a tie, and has nearly the same volume.", "Occupations of the d shells' natural orbitals, out of 1 for each spin, with U = 1 eV on V: V1, majority 0.99, 0.97, 0.32, 0.29, 0.14 and minority 0.25, 0.24, 0.10, 0.09, 0.06; V2, majority 0.99, 0.97, 0.35, 0.27, 0.15 and minority 0.26, 0.23, 0.10, 0.09, 0.06.", "The electrons with a U may settle in several states, and this is the lowest that a search found in this cell. The orbitals with a U have less symmetry than the starting structure, and the atoms were free to follow."]}, "run_times": {"relaxation_and_ground_state": ["The learned potential PET-OMat, first guess at the structure, which DFT may not use (8 atoms): 7 s on 4 vCPUs (AMD EPYC).", "r²SCAN+U+rVV10 single point, 10 runs (8 atoms): from 21 s (4×4×4 k-mesh, light settings) to 54 s (48 k-points, spin-polarised) on 4 vCPUs (Intel Xeon), summing to 5.5 min.", "r²SCAN+U+rVV10 single point, 38 runs (spin-polarised): from 8 s (16 atoms, 32 k-points, light settings) to 60 s (8 atoms, 6×6×6 k-mesh) on 16 vCPUs, summing to 16 min.", "r²SCAN+U+rVV10 search for the lowest filling of the orbitals, 6 runs (spin-polarised, light settings): from 3.0 min (8 atoms, 18 k-points) to 8.1 min (8 atoms, 3×3×3 k-mesh) on 4 vCPUs (Intel Xeon), summing to 31 min.", "r²SCAN+U+rVV10 relaxation, 16 runs (spin-polarised): from 18 s (8 atoms, 120 k-points, 2 steps) to 1.9 min (8 atoms, 120 k-points, 10 steps) on 16 vCPUs, summing to 15 min.", "r²SCAN+U+rVV10 single point (8 atoms, 4×4×4 k-mesh, spin-polarised, light settings): 69 s on 16 vCPUs (Intel Xeon).", "r²SCAN+U+rVV10 single point with band energies, 3 runs (16 atoms, spin-polarised): from 14 s (16 k-points, bands at 13 k-points) to 1.7 min (108 k-points, bands at 69 k-points) on 16 vCPUs, summing to 2.6 min.", "r²SCAN+U+rVV10+SOC single point with band energies, 2 runs (16 atoms, 16 k-points): 51 s (with a search for the band edges over many further k-points) and 59 s (bands at 13 k-points) on 16 vCPUs (Intel Xeon).", "Together these used 12 vCPU-hours."]}}